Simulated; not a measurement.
{"formula": "YWB4", "space_group": "Pbam", "property": "point defect", "of": {"defect": "Y vacancy"}, "method": {"name": "HSE06 supercell at one k-point, with the atoms held where r²SCAN left them after a search in PBEsol, and corrected for its size", "program": "VASP 6.6.1, with our DFT code for the band gap and the permittivities, our DFT code for the step to the valence-band top, our DFT code for the search for higher spins, and pydefect 0.10.1 for the correction", "known_error": "This sort of defect wasn't checked systematically, but donors' levels deeper than 0.1 eV were 0.3 eV from measured ones on average, and anion vacancies' 0.5 eV. Any check of this hybrid's levels against measurement, here or in the notes, used r²SCAN's step from the supercell's highest filled level to the valence-band top. None was repeated with the hybrid's own step, which is used here. That step is calculated in our DFT code, and is taken to be the same in VASP."}, "notes": ["The remaining notes are on the crystal's structure and ground state.", "In an intermetallic compound, boride, carbide or silicide of a transition metal, the gap in r²SCAN can be too wide as well as too narrow."], "caution": "Some of these results are doubtful; see the notes after them.", "values": {"host_band_gap_eV": 0.42, "stable_charges": [0, -1, -2, -3], "transition_levels": [{"charges": "0/-1", "above_valence_band_eV": null, "below_conduction_band_eV": null}, {"charges": "-1/-2", "above_valence_band_eV": null, "below_conduction_band_eV": null}, {"charges": "-2/-3", "above_valence_band_eV": 0.4, "below_conduction_band_eV": 0.03}]}, "structure": {"cell": {"a": 6.03, "b": 11.653, "c": 3.62}, "sites": [["Y", "4g", 0.1272, 0.1494, 0], ["W", "4g", 0.1297, 0.4161, 0], ["B", "4h", 0.024, 0.693, 0.5], ["B", "4h", 0.1136, 0.5472, 0.5], ["B", "4h", 0.1341, 0.9681, 0.5], ["B", "4h", 0.214, 0.8139, 0.5]], "relaxed_in": "r²SCAN", "starting_structure": "a calculated one from the Materials Project"}, "ground_state": {"method": "r²SCAN", "program": "our DFT code", "energy_above_hull_meV_per_atom": 0, "magnetic_order": "none"}, "notes_on_the_results": {"notes": ["Charges from +3 to −3 were calculated, in a supercell of 96 atoms whose images lie 9.4 Å apart. There, at one mean-value k-point, away from Γ, VASP relaxed twelve defect structures with PBEsol, and then, with r²SCAN, the best at each charge that the defect held. A relaxation stops, often at its first step in the second functional, once it is predicted to gain under 4 meV more in the first or 8 meV in the second, and that gain is counted. One that runs out of steps may have up to 50 meV left. The size correction (after Kumagai and Oba) uses a static permittivity of 28 to 33 by axis, from our DFT code's perturbation theory with r²SCAN. That functional gives this crystal a direct gap of only 0.43 eV, so the permittivity is a rough one, from a coarse k-mesh that avoids the points of high symmetry.", "VASP then ran HSE06 on three of the defect's structures and on the perfect cell, with the atoms held. Those are the states that were stable in r²SCAN or might become so, and the hybrid hasn't tested any other charge. The valence-band top is the perfect cell's highest level, moved by HSE06's own step from its k-point to the true top, and the gap of 0.4 eV is HSE06's by our DFT code. These values leave out spin–orbit coupling, which hardly changes the ground state's gap. The step from the perfect cell's highest filled level to the valence-band top is 0.48 eV, by two HSE06 runs in our DFT code on r²SCAN's structures: the perfect supercell at its one k-point, and the crystal's own cell on a k-mesh. Having only one k-point shifts that level, usually downwards through the exact exchange, and counting the step from it cancels that error.", "A carrier that is widely spread in r²SCAN isn't shown to be localised in the hybrid. In so small a cell its exchange with itself and the size correction then make its level too deep, so that isn't settled. In our tests such acceptors came out 0.15 to 0.35 eV deeper than measured.", "As the Fermi level rises through the gap, the defect's charge goes from 0 to −1, then −2, then −3. (0/−1) is shallow: no deeper state of its hole was found, and a hydrogen-like model with a calculated band mass of 0.33 free-electron masses binds it by under 0.01 eV. (−1/−2) isn't settled, and came out 0.05 eV above the valence-band top and 0.37 eV below the conduction-band bottom. (−2/−3) lies 0.40 eV above the valence-band top and 0.03 eV below the conduction-band bottom. No positive state was found to be stable in the gap.", "Counting from the valence-band top, the study from r²SCAN's energies, in the same gap, has (0/−1) not settled; (−1/−2) not settled. Not all of that study's levels are settled.", "At a charge of −1, its 14 nearest B (at first 2.67 to 2.82 Å away) move about 0.05 Å inwards, and its 4 nearest W (at first 3.09 to 3.12 Å away) move about 0.05 Å inwards. At a charge of −2, with one unpaired electron and 63% of the atoms' spin on two W, its 14 nearest B (at first 2.67 to 2.82 Å away) move about 0.05 Å inwards, and its 4 nearest W (at first 3.09 to 3.12 Å away) move about 0.05 Å inwards. At a charge of −3, its 14 nearest B (at first 2.67 to 2.82 Å away) move about 0.05 Å inwards, and its 4 nearest W (at first 3.09 to 3.12 Å away) move by under 0.05 Å on average.", "Where a closed shell's last filled and first empty orbitals lay close in energy and were at least partly localised, our DFT code relaxed it in r²SCAN both without spin and as a triplet. For the charge of −1, where they lay 0.21 eV apart, the triplet was then relaxed in VASP too, and there it puts a hole into the valence band, and so isn't counted as a state of the defect; its total energy is 0.04 eV higher than the closed shell's. With the true, wider gap the defect might hold such a triplet, so the spin at −1 is unsure in r²SCAN. Our DFT code then ran HSE06 on both spins, each held at its own structure in r²SCAN. In HSE06 the triplet at −1 is 0.05 eV higher than the closed shell. That is too near for HSE06 to settle the spin. At the closed shell's structure instead, the triplet puts a carrier into a band. No state with opposed spins and no net moment was sought.", "That near the conduction-band bottom, and at so high a charge, (−2/−3) may not lie in the gap at all, given the error of the correction for the cell's size."]}, "run_times": {"this_property": ["Our DFT code, r²SCAN single point (24 atoms, 32 k-points): 9 s on 4 vCPUs (AMD EPYC).", "Our DFT code, HSE06 single point with band energies, 3 runs (24 atoms, 64 k-points): from 3.4 min (bands at 6 k-points) to 3.6 min (bands at 8 k-points) on 16 vCPUs (AMD EPYC), summing to 10 min.", "Our DFT code, r²SCAN single point with band energies (24 atoms, 72 k-points, bands at 4 k-points): 16 s on 4 vCPUs (AMD EPYC).", "Our DFT code, r²SCAN DFPT permittivity and Born charges with their ground state (24 atoms, 30 k-points): 2.6 min on 16 vCPUs (AMD EPYC).", "Our DFT code, r²SCAN DFPT Γ-point phonons with their ground state (24 atoms, 30 k-points): 17 min on 16 vCPUs (AMD EPYC).", "pydefect, finite-size charge corrections, 20 runs: 2 to 4 s each on 4 vCPUs, summing to 61 s.", "Our DFT code, r²SCAN relaxation of a supercell's atoms, to compare its spins, 2 runs (95 atoms, 1 k-point): 67 s (2 steps) and 3.3 min (spin-polarised, 3 steps) on 4 vCPUs (Intel Xeon).", "Our DFT code, HSE06 single point of a supercell, to compare its spins, 3 runs (95 atoms, 1 k-point): from 96 s to 3.7 min (spin-polarised) on 4 vCPUs (Intel Xeon), summing to 8.6 min.", "Our DFT code, HSE06 single point of the perfect supercell for the step to the valence-band top (96 atoms, 1 k-point): 31 s on 16 vCPUs (Intel Xeon).", "Our DFT code, HSE06 single point with band edges for the step to the valence-band top (24 atoms, 84 k-points): 35 s on 16 vCPUs (Intel Xeon).", "Its runs, timed or not, include those on the perfect crystal, and the semilocal search for the defect's structures."]}}